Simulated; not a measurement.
{"capacitor": "A film of polar (Pca2₁) Hf₀.₅Zr₀.₅O₂ (001), 8 cation planes thick, at the polar bulk's lattice, between TiC(110) electrodes", "model": "It's a periodic stack at 0 K, which starts as one domain with abrupt, coherent interfaces, though the search may move their outermost anions. One slab of the electrode joins the film's top to the next image's bottom, which shorts the capacitor. The cell's area is 79.2 Å², each plane has 6 of the film's cations, and the electrodes are strained onto it. The alloy is one ordered arrangement, with the same composition in every layer, so its gap can differ from a random alloy's. Unless a change is named, the film starts stoichiometric, with each face ending in half of a plane of O, one for each outermost cation. Polarisation is counted from the cubic fluorite's, with every O kept between its two planes of cations.", "method": "Plane-wave PAW DFT in VASP 6.6.1 at 520 eV, with 2 irreducible k-points, Gaussian smearing of 0.15 eV and no spin. For each face the learned potential PET-MAD proposed structures, from a basin-hopping search of the registry and the outermost atoms' places, at one orientation of the electrode. Where it found several low ones, they were ranked by three DFT steps each, in a film of 6 cation planes whose middle was held as in the bulk. The whole stack's atoms and its third cell vector were then relaxed in r²SCAN+rVV10, with PET-MAD proposing the steps. Every other method is a single point on that structure. A barrier is the distance from the Fermi level to the film's band edge, extrapolated to its outermost cations along the straight line of the electrostatic potential at its middle's atoms, whose slope is the field. In a polar (001) fluorite that line is fitted with a tail from each face, which falls to 31% a plane, so its field is the one that the middle would have without the faces' distortions. r²SCAN+rVV10's edges are those of a crystal that repeats the film's middle, on a Γ-centred mesh and without spin–orbit coupling. Each other method's edges are those, moved by its difference from r²SCAN+rVV10 in the bulk. r²SCAN+rVV10, PBEsol, LDA and RPBE, whose gaps are too small, are each self-consistent in the whole stack, as is TASK, whose gap is wider. The values with HSE06's edges keep r²SCAN+rVV10's potential and Fermi level in the stack. The polarisation is the Berry phase of the crystal that repeats the middle, and the displacement field adds the electrons' response to the film's field, by PBEsol's optical permittivity. A layer's offset is null where it lacks a fifth or more of the bulk's anions. A contact is a pair within 1.2 times the sum of its covalent radii, and isn't a bond where anions lie between two metals.", "known_errors": "These ideal interfaces miss our marks against measured ones, which are rough, oxidised and full of defects. Our 52 barriers with HSE06's edges are a mean of 0.6 eV (28%) off, counting three that we couldn't calculate as wholly wrong, and their changes between electrodes 0.47 eV (94%), with 71% of signs right. In GaN the Fermi level always came out too near the valence band, by up to 1.2 eV. In our own tests, HSE06 in the whole stack differed from its edges alone by a mean of 0.15 eV, and by up to 0.7 (25%). An electrode twice as thick moved two stacks' barriers by up to 0.07 eV (3%), and Quantum ESPRESSO matched VASP's PBEsol barriers to a mean of 0.01 eV (under 1%). The barriers' changes on switching also miss our mark. Eight are a mean of 0.7 eV (130%) from measured ones, which is worse than guessing no change. SrRuO₃'s screening length on BaTiO₃ is 2.1 and 3.4 times two measured ones. An electrode twice as thick moved two stacks' changes by 0.05 eV (14 and 10%). Faces of nearly the same energy can have very different barriers, and the search can miss a lower one. Between HfO₂, Hf₀.₅Zr₀.₅O₂ and ZrO₂ on one electrode, beyond the usual shift between those films, 30% of the barriers differed by over 0.25 eV (14% of their mean), and the worst by 2.5 eV, which can reverse the change on switching. So such a difference may come from the face that was found, and not from the film or electrode.", "doubts": ["Some of these results are doubtful; see the notes after them."], "the_film's_bulk": {"lattice": "stress-free", "atoms_in_its_cell": 12, "that_cell's_r²SCAN+rVV10_edges_A": [5.245, 5.035, 5.057], "angles_deg": [90.0, 90.0, 90.0], "gaps_eV": {"r²SCAN+rVV10": 4.59, "PBEsol": 4.03, "LDA": 3.97, "RPBE": 4.14, "TASK": 5.33, "HSE06": 5.75}, "the_polar_phase's_r²SCAN+rVV10_polarisation_across_the_film_uC_per_cm2": 54.7, "its_PBEsol_optical_permittivity": 5.22}, "the_electrodes": {"crystal": "rock-salt TiC", "face": "TiC(110)", "r²SCAN+rVV10_bulk_a_b_c_A": [4.319, 4.319, 4.319], "principal_strains_to_fit_the_film_percent": [1.0, -0.8], "atomic_planes": 6, "atoms_in_its_first_plane": {"Ti": 6, "C": 6}}, "on_switching": {"about": "The downward state is the upward one inverted. Each polarity has its own lowest interfaces, so these include any change in their bonding or registry, which a real electrode may not follow. The effective screening length is ε₀ times the barrier's change over the displacement field's, and is negative where that bonding outweighs the imperfect screening.", "either_electrode": {"electron_barrier_with_the_polarisation_pointing_away_less_towards_it_eV": {"the_methods_agree_in_sign": "yes"}}}, "polarised_upwards": {"outcome": "It stays polar, with 88% of the bulk's polarisation across its middle.", "between_the_outermost_cation_planes_A": 17.96, "barriers_at_the_bottom_and_top_eV": {"HSE06's edges on r²SCAN+rVV10's line-up": {"for_electrons": [2.19, 1.66], "for_holes": [3.58, 4.11]}, "r²SCAN+rVV10": {"for_electrons": [1.77, 1.24], "for_holes": [2.84, 3.37]}, "PBEsol": {"for_electrons": [1.6, 1.09], "for_holes": [2.44, 2.95]}, "LDA": {"for_electrons": [1.57, 1.06], "for_holes": [2.42, 2.93]}, "RPBE": {"for_electrons": [1.65, 1.13], "for_holes": [2.51, 3.03]}, "TASK": {"for_electrons": [2.11, 1.41], "for_holes": [3.24, 3.93]}, "PBEsol_on_a_finer_k-mesh": {"for_electrons": [1.59, 1.08], "for_holes": [2.45, 2.96]}}, "r²SCAN+rVV10_in_the_middle": {"upward_polarisation_of_its_structure_at_no_field_uC_per_cm2": 48.2, "upward_displacement_field_uC_per_cm2": 46.8, "strain_across_the_film_percent": 0.2}, "r²SCAN+rVV10_cation_planes_from_the_bottom": {"height_A": [0.0, 2.7, 5.24, 7.78, 10.31, 12.84, 15.41, 17.96], "cations'_offset_above_their_layer's_anions_A": [null, 0.31, 0.26, 0.26, 0.26, 0.25, 0.25, null], "that_offset_in_the_bulk_A": [0.29, 0.29, 0.29, 0.29, 0.29, 0.29, 0.29, 0.29], "states_at_the_Fermi_level_per_eV_and_cation": [0.026, 0.0013, 0.0001, 1.3e-05, 4.5e-05, 0.00071, 0.011, 0.1], "nearest_phase_of_each_pair_of_neighbouring_layers": ["polar upwards", "polar upwards", "polar upwards", "polar upwards", "polar upwards", "polar upwards", "polar upwards, but distorted"], "cations'_mean_Bader_charge_e": [2.54, 2.66, 2.67, 2.67, 2.67, 2.66, 2.64, 2.4]}, "r²SCAN+rVV10_interfaces": {"bottom": {"outermost_cations_to_the_electrode's_first_plane_A": 2.36, "that_plane's_buckling_A": 0.64, "outermost_non-metals'_heights_beyond_those_cations_A": {"O": [0.99, 1.01, 1.03, 1.08, 1.14, 1.23]}, "contacts_from_the_film_to_the_electrode": [{"pair": "O–C", "per_nm2": 1.3, "shortest_and_mean_A": [1.41, 1.41]}, {"pair": "O–Ti", "per_nm2": 16.4, "shortest_and_mean_A": [1.93, 2.13]}, {"pair": "Zr–C", "per_nm2": 3.8, "shortest_and_mean_A": [2.27, 2.38]}, {"pair": "Hf–C", "per_nm2": 3.8, "shortest_and_mean_A": [2.27, 2.47]}, {"pair": "Zr–Ti", "per_nm2": 11.4, "shortest_and_mean_A": [2.9, 3.32]}, {"pair": "Hf–Ti", "per_nm2": 12.6, "shortest_and_mean_A": [2.97, 3.4]}], "the_film_is_reconstructed_here": "Its atoms under the outermost cations lie up to 1.8 Å from the bulk's sites.", "Bader_charge_of_the_electrode's_nearer_half_e_per_nm2": 2.51, "outermost_non-metals'_mean_Bader_charges_e": {"O": -1.3}, "search": "PET-MAD relaxed 192 structures, and DFT tried 4. In J/m² over the chosen one they had 0.00, 0.04, 0.16, 0.14 in r²SCAN+rVV10, roughly, and 0.00, 0.03, 0.09, 0.10 on PET-MAD."}, "top": {"outermost_cations_to_the_electrode's_first_plane_A": 2.0, "that_plane's_buckling_A": 1.37, "outermost_non-metals'_heights_beyond_those_cations_A": {"O": [0.67, 0.68, 0.76, 0.83, 0.85, 2.14]}, "contacts_from_the_film_to_the_electrode": [{"pair": "O–Ti", "per_nm2": 17.7, "shortest_and_mean_A": [2.03, 2.15]}, {"pair": "Hf–C", "per_nm2": 6.3, "shortest_and_mean_A": [2.17, 2.24]}, {"pair": "Zr–C", "per_nm2": 5.0, "shortest_and_mean_A": [2.23, 2.29]}, {"pair": "Hf–Ti", "per_nm2": 13.9, "shortest_and_mean_A": [2.86, 3.22]}, {"pair": "Zr–Ti", "per_nm2": 13.9, "shortest_and_mean_A": [3.0, 3.25]}], "the_film_is_reconstructed_here": "Its outermost cations lie up to 1.5 Å from the bulk's sites, and its atoms under the outermost cations lie up to 0.9 Å from the bulk's sites.", "this_face_has_reacted": "The electrode took 1 of the film's O in each cell, against 6 of its cations in a plane.", "Bader_charge_of_the_electrode's_nearer_half_e_per_nm2": 0.28, "outermost_non-metals'_mean_Bader_charges_e": {"O": -1.33}, "search": "PET-MAD relaxed 192 structures, and DFT tried 4. In J/m² over the chosen one they had 0.00, 0.15, 0.12, 0.07 in r²SCAN+rVV10, roughly, and 0.00, 0.15, 0.20, 0.23 on PET-MAD."}}, "r²SCAN+rVV10_structure": {"formula": "O96Hf24Zr24Ti36C36", "cell_A": [[5.245, 0.0, 0.0], [0.005, 15.105, 0.0], [-2.403, -4.844, 30.103]], "only_these_atoms_are_printed": "those from 0.7 Å inside the outermost cations' planes to 3.7 Å outside", "atoms_x_y_z_A": "C 1.75 0.91 -2.58; Ti 0.14 14.90 -2.57; Ti 3.45 2.02 -2.55; Ti 1.49 12.28 -2.48; Ti 3.14 9.82 -2.43; Ti 5.11 7.35 -2.41; C 0.03 3.40 -2.40; Ti 1.72 4.64 -2.39; C 1.55 8.54 -2.34; C 3.40 6.02 -2.21; C 4.62 11.51 -1.96; C 3.64 12.45 -1.94; O 4.33 0.70 -1.23; O 2.98 3.46 -1.14; O 0.52 3.37 -1.08; O 4.10 8.64 -1.03; O 1.80 10.89 -1.01; O 0.96 13.68 -0.99; O 0.74 6.15 -0.81; Zr 2.42 7.41 -0.57; Hf 4.40 4.87 -0.53; Hf 0.08 10.00 0.02; Zr 2.43 12.51 0.26; Hf 5.11 14.93 0.39; Zr 2.34 2.45 0.44; Hf 4.96 2.27 17.32; Zr 2.42 0.20 17.38; Zr 2.77 10.07 18.11; Hf 4.49 7.22 18.14; Hf 0.72 12.62 18.39; Zr 1.33 4.87 18.42; O 4.38 11.31 18.63; O 1.12 1.26 18.64; O 2.94 6.07 18.72; O 2.49 13.79 18.79; O 4.85 3.73 18.81; C 3.81 1.32 18.90; C 3.63 8.69 19.71; C 1.75 11.21 19.79; C 0.27 6.16 19.90; Ti 0.03 10.04 20.08; C 5.23 13.75 20.09; O 2.01 3.72 20.10; Ti 3.50 12.55 20.11; Ti 1.99 7.36 20.14; C 3.53 1.08 20.16; Ti 0.05 2.26 20.17; Ti 3.83 4.87 20.19; Ti 1.69 14.93 20.27; C 1.00 8.70 21.44; C 4.44 11.20 21.49; Ti 2.68 9.95 21.50; C 2.81 6.17 21.54; Ti 4.57 7.43 21.54; Ti 0.93 12.47 21.62; C 4.54 3.62 21.62; C 2.67 13.72 21.62; Ti 1.06 4.92 21.65; C 0.96 1.15 21.65"}}, "notes_on_the_results": {"doubts": ["In this stack, the bottom electrode's plane 1, counted from the film, rearranged, with atoms 0.5 Å (rms) from its crystal's sites.", "In this stack, the top electrode's plane 1, counted from the film, rearranged, with atoms 0.9 Å (rms) from its crystal's sites.", "In this stack, the top face reacted in the search and isn't abrupt, as the electrode took 1 of the film's O in each cell, against 6 of its cations in a plane."]}, "run_times": ["r²SCAN+rVV10 relaxation of the film's bulk crystal in VASP (12 atoms): 974 s on 32 vCPUs (AMD EPYC).", "r²SCAN+rVV10, PBEsol, LDA, RPBE, TASK band edges of the film's bulk crystal in VASP (12 atoms): 110 s on 32 vCPUs (AMD EPYC).", "HSE06 band edges of the film's bulk crystal in VASP (12 atoms): 2,856 s on 32 vCPUs (AMD EPYC).", "r²SCAN+rVV10 Berry phases and PBEsol optical permittivity of the film's bulk crystal in VASP (12 atoms): 1,084 s on 32 vCPUs (AMD EPYC).", "r²SCAN+rVV10 relaxation of an electrode's bulk crystal in VASP (8 atoms): 642 s on 16 vCPUs (AMD EPYC).", "search for an interface's structure with the learned potential PET-MAD, 2 runs (144 atoms): 593 to 759 s each on 32 vCPUs (AMD EPYC).", "first relaxation of a capacitor with the learned potential PET-MAD, 8 runs (180 to 216 atoms): 19 to 29 s each on 8 vCPUs (AMD EPYC, Intel Xeon).", "r²SCAN+rVV10 relaxation of a capacitor in VASP, with steps from PET-MAD, 8 runs (180 to 216 atoms): 2,673 to 6,140 s each on 32 vCPUs (AMD EPYC, Intel Xeon).", "r²SCAN+rVV10 single point of a capacitor in VASP, with Bader charges by critic2 (216 atoms): 3,574 s on 32 vCPUs (Intel Xeon).", "PBEsol, LDA, RPBE single points of a capacitor in VASP (216 atoms): 3,607 s on 32 vCPUs (AMD EPYC).", "PBEsol single point of a capacitor in VASP (216 atoms): 4,260 s on 32 vCPUs (AMD EPYC).", "r²SCAN+rVV10 single point of a capacitor with spin in VASP (216 atoms): 4,651 s on 32 vCPUs (AMD EPYC).", "TASK single point of a capacitor in VASP (216 atoms): 2,159 s on 32 vCPUs (Intel Xeon).", "r²SCAN+rVV10 band edges and Berry phase of a crystal that repeats the film's middle in VASP (12 atoms): 87 s on 32 vCPUs (AMD EPYC)."]}